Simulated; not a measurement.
{"series": "Films of Ni3Si (L12) with diffuse faces", "what_changes": "the face and the current's direction", "about": "These values are gathered from the members' own records, and the series may have further members that aren't given here. A pair of members is compared in the methods that have both. The methods disagree on it if two put it in opposite orders, each by more than any stated margin, and it's otherwise too close to tell if one is within that margin. Signs are counted likewise. A percentage is null where the mean size is within the margin. Agreement between methods doesn't show that they're right.", "quantities": [{"quantity": "the resistivity at 10 nm and 295 K, in µΩ cm", "methods_and_checks": ["Plane-wave PAW DFT, on perfect crystals, each at its functional's own 0 K lattice. Each film or square line is a flawless single crystal at 295 K, with the bulk's bands, and with walls that are assumed to scatter every electron diffusely. Grain boundaries, liners, surface states and confinement are left out, so the narrowest widths only show that model's limit. It's solved in the relaxation-time approximation, in which each state takes the transport time of the nearest patch of the Fermi surface in the bulk's full Boltzmann solution for scattering by phonons. A mean is over 192 evenly spread orientations, as for long grains in series. This model passed its lab check on elemental metals' films. With diffuse faces the main method differed from 16 measured rises in resistivity of thin single-crystal films, of 6 elemental metals and nearly all from one laboratory, by 39% on average (12 too low), where our limit for passing is 50%, and gave about half of the one magnet's. It differed from 12 less certain values by a factor of 1.5 on average. An earlier study of this model missed a stricter limit on more films. Lines are unchecked. No compound has a firm check. The indices count a conventional cell whose a, b and c are 3.46, 3.46 and 3.46 Å."], "members": [{"member": "(001), with the current along [100]", "r²SCAN": 44.4, "PBEsol": 44.9, "RPBE": 55.1}, {"member": "(001), with the current at right angles to [100]", "r²SCAN": 44.4, "PBEsol": 44.9, "RPBE": 55.1}, {"member": "(110), with the current along [001]", "r²SCAN": 46.8, "PBEsol": 47.6, "RPBE": 58.2}, {"member": "(110), with the current at right angles to [001]", "r²SCAN": 52.9, "PBEsol": 54.8, "RPBE": 64.8}, {"member": "(111), with the current along [10-1]", "r²SCAN": 49.8, "PBEsol": 51.3, "RPBE": 61.1}, {"member": "(111), with the current at right angles to [10-1]", "r²SCAN": 49.8, "PBEsol": 51.3, "RPBE": 61.1}], "agreement": {"margin": 0.5, "all methods": {"on_each_member's_sign": {"agree": 6, "disagree": 0}, "on_each_pair's_order": {"agree": 13, "disagree": 0, "too_close_to_tell": 2}}, "PBEsol against r²SCAN": {"on_each_member's_sign": {"agree": 6, "disagree": 0}, "on_each_pair's_order": {"agree": 13, "disagree": 0, "too_close_to_tell": 2}, "mean_difference": 1.12, "mean_absolute_difference_as_percent_of_the_mean_size": 2.3, "mean_absolute_difference_in_changes_between_members_as_percent_of_their_mean_size": 17.3}, "RPBE against r²SCAN": {"on_each_member's_sign": {"agree": 6, "disagree": 0}, "on_each_pair's_order": {"agree": 13, "disagree": 0, "too_close_to_tell": 2}, "mean_difference": 11.2, "mean_absolute_difference_as_percent_of_the_mean_size": 23.4, "mean_absolute_difference_in_changes_between_members_as_percent_of_their_mean_size": 13.1}}}]}